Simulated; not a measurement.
{"molecule": "BMeCl", "what": "The cross section and rate for the ionisation of chloro(methyl)boron by electrons, with its polarisability, in the gas", "formula": "CH3BCl", "ligands": {"Me": "methyl"}, "about": "Each species is calculated as one molecule in vacuum, in its lowest form found. Molecules are chosen to fill series, and some have never been made.", "series": ["The ions of MMeCl, in the gas", "The ions of BClX, in the gas", "The ions of BMeX, in the gas", "The ions of BMeₙCl, in the gas", "The ions of BMe₂₋ₙClₙ, in the gas", "The ions of BMeClₙ, in the gas"], "method": {"structure": "The lowest form found of the neutral, a doublet, from starts that the learned potential OrbMol-v2 proposed. It was relaxed in ωB97X-D3(BJ), in PySCF.", "cross_section": "The binary-encounter-Bethe (BEB) model of Kim and Rudd (Phys. Rev. A 50, 3954), a formula with no fitted constant, on the binding and kinetic energies of Hartree–Fock orbitals from PySCF 2.15.1. Those are in def2-TZVP. The level with the largest share (98%) of the orbital that ωB97X-D3(BJ)'s ion lacks is moved to ωB97M-V's vertical ionisation energy, as is any that lies above that, and the others keep Hartree–Fock's energies, which are often too deep. The rates depend strongly on those levels, so they're rougher than the peak. It's the total over all the ions that a collision gives, but leaves out excitation followed by autoionisation. Orbitals of like energies are listed together. Atoms beyond Ne have that basis uncontracted, and SBKJC core potentials, after Huo and Kim (Chem. Phys. Lett. 319, 576). Ionisation from those cores is left out.", "on_G₀W₀'s_levels": "The same sum, on ωB97X-D3(BJ)'s orbitals in that basis, with their binding energies from PySCF's G₀W₀ (density-fitted, by analytic continuation), and with no level moved. Each estimates a band of the photoelectron spectrum, without spin–orbit coupling, though beyond about 20 eV a real band often breaks up into satellites. Levels that DFT puts deeper than 40 eV only keep DFT's energies, and are marked so. A level's make-up is Löwdin's, in the free atoms' orbitals. Each spin has levels of its own, which only roughly stand for the ion's multiplets.", "dipole_and_polarisability": "ωB97M-V without its VV10 term, in PySCF, with all electrons in x2c-TZVPPall and diffuse functions. The polarisability is the electronic part alone, from the dipole in small static fields."}, "checks_against_measurements": ["On 13 measured peak cross sections of main-group molecules (etchants, CO2 and halides of Si, Ga, Ge and Sn), BEB on Hartree–Fock's levels is off by a mean of 1.54 Å² (20.6%), and it misses the limits that were set beforehand (20% in values, 50% in their differences, and 85% of those with the right sign). Its mean signed error is -9.8%, and its largest is 3.71 Å². Its differences between related molecules are 38% off, and 10 of the 11 that are clearly not zero have the right sign. On those 13, BEB on G₀W₀'s levels is off by 22.7%, and misses the limits too. On 7 more (alcohols, oxides of nitrogen and C2H2), which are too few to judge, the two are off by 12.5% and 20.6%, or 16.1% and 19.5% with a rough value for SiMe4.", "The rates, and the cross sections away from the peak, aren't checked.", "On 240 measured photoelectron bands up to 20 eV, of 50 small closed-shell molecules with no metal (matched in order), G₀W₀ is off by a mean of 0.24 eV (1.6%) and at most 1.0 eV, which passes the limit of 3% that was set beforehand. On 58 measured first bands of closed shells, many with heavy atoms, G₀W₀ is off by a mean of 0.15 eV (1.3%) and at most 0.5 eV, which passes the limit of 3% that was set beforehand. Radicals' aren't checked.", "On 16 measured polarisabilities (of hydrides, halides, three metallocenes and OsO4), ωB97M-V is off by a mean of 0.31 Å³ (3.6%), which passes the limit of 6% that was set beforehand, as do its trends. It had no case like this one, so this counts as unchecked."], "vertical_ionisation_energy_eV": {"ωB97M-V": 7.9, "PBE0-D3(BJ)": 8.13, "r²SCAN-D4": 8.15, "B2GP-PLYP-D3(BJ)": 8.03, "CCSD(T)": 8.03}, "Hartree–Fock_orbitals_[binding_eV,kinetic_eV,electrons]": [[9.1, 26.8, 1, "moved to the ionisation energy"], [12.7, 25.2, 1], [13.1, 23.0, 2], [13.3, 25.5, 1], [14.2, 28.4, 1], [14.7, 27.9, 1], [15.5, 25.1, 3], [15.9, 24.3, 1], [17.2, 27.5, 1], [18.0, 28.6, 1], [26.3, 33.4, 2], [30.4, 15.9, 2], [208.6, 296.9, 2], [305.3, 435.8, 2]], "BEB_cross_section_Å²": {"8 eV": 0.0121, "10 eV": 0.277, "12 eV": 0.519, "15 eV": 1.15, "20 eV": 3.0, "30 eV": 5.6, "50 eV": 7.67, "70 eV": 8.02, "100 eV": 7.7, "200 eV": 5.96, "500 eV": 3.43, "1000 eV": 2.06}, "its_peak": {"eV": 70, "Å²": 8.02}, "BEB_rate_coefficient_for_Maxwellian_electrons_m³_per_s": {"kT = 2 eV": {"value": 3.2e-16, "with_the_methods'_highest_and_lowest_ionisation_energies": [2.7e-16, 3.2e-16]}, "kT = 3 eV": {"value": 2e-15, "with_the_methods'_highest_and_lowest_ionisation_energies": [1.8e-15, 2e-15]}, "kT = 5 eV": {"value": 1.1e-14, "with_the_methods'_highest_and_lowest_ionisation_energies": [1.1e-14, 1.1e-14]}, "kT = 10 eV": {"value": 5.7e-14, "with_the_methods'_highest_and_lowest_ionisation_energies": [5.6e-14, 5.7e-14]}}, "on_G₀W₀'s_levels": {"G₀W₀_levels_[binding_eV,kinetic_eV,electrons,make-up]": [[8.3, 27.0, 1, "47% B 2p, 20% B 2s"], [12.2, 25.7, 1, "79% Cl 3p"], [12.6, 26.0, 1, "71% Cl 3p"], [12.8, 23.4, 2, "85% Cl 3p"], [13.6, 28.7, 1, "38% C 2p, 35% Cl 3p"], [13.9, 28.4, 1, "36% C 2p, 36% Cl 3p"], [14.9, 25.3, 3, "54% C 2p, 32% H 1s"], [15.1, 25.1, 1, "53% C 2p, 30% H 1s"], [16.3, 28.1, 1, "50% Cl 3p"], [16.7, 28.8, 1, "47% Cl 3p, 21% B 2s"], [23.3, 34.2, 2, "49% C 2s, 32% H 1s"], [26.0, 16.1, 2, "76% Cl 3s"], [188.1, 296.4, 2, "99% B 1s", "DFT's"], [279.4, 435.4, 2, "99% C 1s", "DFT's"]], "BEB_cross_section_Å²": {"10 eV": 0.205, "12 eV": 0.43, "15 eV": 1.21, "20 eV": 3.29, "30 eV": 6.11, "50 eV": 8.26, "70 eV": 8.6, "100 eV": 8.22, "200 eV": 6.33, "500 eV": 3.62, "1000 eV": 2.17}, "its_peak": {"eV": 68, "Å²": 8.6}, "BEB_rate_coefficient_for_Maxwellian_electrons_m³_per_s": {"kT = 2 eV": 2.8e-16, "kT = 3 eV": 2e-15, "kT = 5 eV": 1.2e-14, "kT = 10 eV": 6.1e-14}, "agreement": "Its first level, at 8.26 eV, is 5% above ωB97M-V's vertical ionisation energy. Its peak is 7% above that on Hartree–Fock's levels, and its rate at kT = 3 eV is 2% below theirs."}, "in_ωB97M-V": {"dipole_moment_D": 1.34, "mean_polarisability_Å³": 6.82}, "atoms_in_ωB97X-D3(BJ)_Å": "B 0.000 0.000 0.000; C -0.633 0.602 -1.285; H -1.631 1.006 -1.082; H -0.018 1.364 -1.763; H -0.762 -0.224 -1.997; Cl -0.842 -0.971 1.161", "run_times": ["ωB97X-D3(BJ) relaxations of a neutral species, with its vibrations, and its single points in four functionals and with spin–orbit coupling, and its ions at that structure, its Hartree–Fock orbitals and its dipole in small fields, in PySCF (6 atoms): 175 s on 4 vCPUs (AMD EPYC).", "ωB97X-D3(BJ) single points of a neutral and its cation, with the neutral's Hartree–Fock orbitals and G0W0 levels, in PySCF (6 atoms): 22 s on 4 vCPUs (AMD EPYC)."]}